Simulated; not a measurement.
{"series": "ZrO2 with 2n La on cation sites and n W on cation sites, in a cell of 32 formula units, stress-free", "what_changes": "the number n", "about": "These values are gathered from the members' own records, and the series may have further members that aren't given here. A pair of members is compared in the methods that have both. The methods disagree on it if two put it in opposite orders, each by more than any stated margin, and it's otherwise too close to tell if one is within that margin. Signs are counted likewise. A percentage is null where the mean size is within the margin. Agreement between methods doesn't show that they're right.", "quantities": [{"quantity": "the monoclinic (P2₁/c) phase's energy over the polar phase's, in meV per formula unit", "methods_and_checks": ["DFT, from structures that the learned potential PET-MAD proposed. Each semilocal functional has its own relaxations, and any other method is a single point on those of r²SCAN+rVV10. The nearest checks against measurements follow, for r²SCAN+rVV10. The tetragonal phase's energy over the monoclinic's at 0 K, against the heats of that change in hot HfO2 and ZrO2: 28% too high on 2 values (mark 30%); the change is 98% off. This missed our marks. Whether the dopants with which one lab found a high remanent polarisation (Y, La, Sr, Ba, Nd, Sm and Er) favour polar over monoclinic HfO2, at 6.25%, more than those with a low one (Al, Ga, In, Mg, Co and Ni): 42 of 42 pairs go the right way. This met our marks. The order within either group wasn't tested. Which way HfO2's phases move with more Y, Sr, Ba, Mg or Ce, against experiment: 5 of 6 go the right way. This met our marks. The wrong one is Mg's."], "members": [{"member": "n = 0 (Zr32O64)", "r²SCAN+rVV10": -34.2, "r²SCAN": -50.4, "PBEsol": -52.7, "LDA": -39.5, "HSE06": -62.7, "RPA@r²SCAN": -39.3}, {"member": "n = 1 (Zr29La2WO64)", "r²SCAN+rVV10": -14.1, "r²SCAN": -28.5, "PBEsol": -32.2, "LDA": -18.9, "HSE06": -39.0}, {"member": "n = 2 (Zr26La4W2O64)", "note": "Its own record lists a doubt. The cell that is listed as the monoclinic phase is strongly distorted, and lies 43% of the way to the tetragonal phase.", "r²SCAN": -43.7, "PBEsol": -35.4, "LDA": -18.4, "HSE06": -56.9}]}, {"quantity": "the tetragonal (P4₂/nmc) phase's energy over the polar phase's, in meV per formula unit", "methods_and_checks": ["DFT, from structures that the learned potential PET-MAD proposed. Each semilocal functional has its own relaxations, and any other method is a single point on those of r²SCAN+rVV10. The nearest checks against measurements follow, for r²SCAN+rVV10. The tetragonal phase's energy over the monoclinic's at 0 K, against the heats of that change in hot HfO2 and ZrO2: 28% too high on 2 values (mark 30%); the change is 98% off. This missed our marks. Whether the dopants with which one lab found a high remanent polarisation (Y, La, Sr, Ba, Nd, Sm and Er) favour polar over monoclinic HfO2, at 6.25%, more than those with a low one (Al, Ga, In, Mg, Co and Ni): 42 of 42 pairs go the right way. This met our marks. The order within either group wasn't tested. Which way HfO2's phases move with more Y, Sr, Ba, Mg or Ce, against experiment: 5 of 6 go the right way. This met our marks. The wrong one is Mg's."], "members": [{"member": "n = 0 (Zr32O64)", "r²SCAN+rVV10": 26.8, "r²SCAN": 30.4, "PBEsol": 26.0, "LDA": 10.1, "HSE06": 31.7, "RPA@r²SCAN": 24.3}, {"member": "n = 1 (Zr29La2WO64)", "r²SCAN+rVV10": -9.3, "r²SCAN": -5.2, "PBEsol": -7.8, "LDA": -21.1, "HSE06": -5.0}, {"member": "n = 2 (Zr26La4W2O64)", "note": "Its own record lists a doubt. The cell that is listed as tetragonal is so only on average. It has distorted with the cell's own period, and only 62% of the Hf and Zr that could have eight bonds keep them. An undistorted tetragonal phase would lie higher.", "r²SCAN+rVV10": -35.8, "r²SCAN": -35.2, "PBEsol": -34.0, "LDA": -45.9, "HSE06": -34.2}], "agreement": {"margin": 2.0, "all methods": {"on_each_member's_sign": {"agree": 3, "disagree": 0}, "on_each_pair's_order": {"agree": 3, "disagree": 0}}, "r²SCAN against r²SCAN+rVV10": {"on_each_member's_sign": {"agree": 3, "disagree": 0}, "on_each_pair's_order": {"agree": 3, "disagree": 0}, "mean_difference": 2.77, "mean_absolute_difference_as_percent_of_the_mean_size": 11.5, "mean_absolute_difference_in_changes_between_members_as_percent_of_their_mean_size": 5.6}, "PBEsol against r²SCAN+rVV10": {"on_each_member's_sign": {"agree": 3, "disagree": 0}, "on_each_pair's_order": {"agree": 3, "disagree": 0}, "mean_difference": 0.833, "mean_absolute_difference_as_percent_of_the_mean_size": 5.7, "mean_absolute_difference_in_changes_between_members_as_percent_of_their_mean_size": 4.2}, "LDA against r²SCAN+rVV10": {"on_each_member's_sign": {"agree": 3, "disagree": 0}, "on_each_pair's_order": {"agree": 3, "disagree": 0}, "mean_difference": -12.9, "mean_absolute_difference_as_percent_of_the_mean_size": 53.7, "mean_absolute_difference_in_changes_between_members_as_percent_of_their_mean_size": 10.5}, "HSE06 against r²SCAN+rVV10": {"on_each_member's_sign": {"agree": 3, "disagree": 0}, "on_each_pair's_order": {"agree": 3, "disagree": 0}, "mean_difference": 3.6, "mean_absolute_difference_as_percent_of_the_mean_size": 15.0, "mean_absolute_difference_in_changes_between_members_as_percent_of_their_mean_size": 5.3}}}, {"quantity": "the polar phase's gap, in eV", "methods_and_checks": ["DFT, from structures that the learned potential PET-MAD proposed. Each semilocal functional has its own relaxations, and any other method is a single point on those of r²SCAN+rVV10. The gap counts a defect's level. The nearest checks against measurements follow. The HSE06 gap, against a film of Hf0.5Zr0.5O2: 6% too high on 1 value (mark 10%). This met our marks."], "members": [{"member": "n = 0 (Zr32O64)", "r²SCAN+rVV10": 4.4, "r²SCAN": 4.4, "PBEsol": 3.87, "LDA": 3.9, "HSE06": 5.52, "G₀W₀@r²SCAN": 5.76}, {"member": "n = 1 (Zr29La2WO64)", "r²SCAN+rVV10": 3.0, "r²SCAN": 3.09, "PBEsol": 2.63, "LDA": 2.59, "HSE06": 4.05}, {"member": "n = 2 (Zr26La4W2O64)", "r²SCAN+rVV10": 2.91, "r²SCAN": 2.94, "PBEsol": 2.53, "LDA": 2.47, "HSE06": 3.94}], "agreement": {"margin": 0.03, "all methods": {"on_each_member's_sign": {"agree": 3, "disagree": 0}, "on_each_pair's_order": {"agree": 3, "disagree": 0}}, "r²SCAN against r²SCAN+rVV10": {"on_each_member's_sign": {"agree": 3, "disagree": 0}, "on_each_pair's_order": {"agree": 3, "disagree": 0}, "mean_difference": 0.04, "mean_absolute_difference_as_percent_of_the_mean_size": 1.2, "mean_absolute_difference_in_changes_between_members_as_percent_of_their_mean_size": 6.0}, "PBEsol against r²SCAN+rVV10": {"on_each_member's_sign": {"agree": 3, "disagree": 0}, "on_each_pair's_order": {"agree": 3, "disagree": 0}, "mean_difference": -0.427, "mean_absolute_difference_as_percent_of_the_mean_size": 12.4, "mean_absolute_difference_in_changes_between_members_as_percent_of_their_mean_size": 10.7}, "LDA against r²SCAN+rVV10": {"on_each_member's_sign": {"agree": 3, "disagree": 0}, "on_each_pair's_order": {"agree": 3, "disagree": 0}, "mean_difference": -0.45, "mean_absolute_difference_as_percent_of_the_mean_size": 13.1, "mean_absolute_difference_in_changes_between_members_as_percent_of_their_mean_size": 6.0}, "HSE06 against r²SCAN+rVV10": {"on_each_member's_sign": {"agree": 3, "disagree": 0}, "on_each_pair's_order": {"agree": 3, "disagree": 0}, "mean_difference": 1.07, "mean_absolute_difference_as_percent_of_the_mean_size": 31.0, "mean_absolute_difference_in_changes_between_members_as_percent_of_their_mean_size": 6.0}}}, {"quantity": "the barrier to uniform reversal by the tetragonal structure, in meV per formula unit", "methods_and_checks": ["DFT, from structures that the learned potential PET-MAD proposed. Each semilocal functional has its own relaxations, and any other method is a single point on those of r²SCAN+rVV10. A barrier is its top over the starting state, so it leaves out the larger climb from any lower structure on the way. Barriers have no measured values. The nearest checks against measurements follow, for r²SCAN+rVV10. The steepest slope of a uniform reversal's energy against its polarisation, on the route where it's least, against the coercive fields along c of (111) HfO2 films with Ce, Y or Zr: 7.7 times as large on 5 values (mark 50%). This missed our marks. Films switch by nuclei and moving walls."], "members": [{"member": "n = 0 (Zr32O64)", "r²SCAN+rVV10": 42.2, "r²SCAN": 40.8, "PBEsol": 41.5, "LDA": 39.0, "HSE06": 41.1, "RPA@r²SCAN": 45.6}, {"member": "n = 1 (Zr29La2WO64)", "r²SCAN+rVV10": 23.0, "r²SCAN": 21.5, "PBEsol": 23.3, "LDA": 23.5, "HSE06": 18.6}, {"member": "n = 2 (Zr26La4W2O64)", "note": "Its own record lists a doubt. In r²SCAN, the reversed state of the route by the tetragonal structure relaxed to a structure nearer to the Pbcn phase. In r²SCAN+rVV10 the band by the tetragonal structure passes through a structure 26 meV per formula unit below both polar states. The barrier that is given counts from the start, and the climb out of that structure is larger. The free path reaches the same state as the route by the tetragonal structure over a lower top whose rows are also in step, so that band's barrier may be only an upper bound. The rest of the free path needn't be uniform, though.", "PBEsol": 8.4, "LDA": 10.5, "HSE06": 1.8}]}, {"quantity": "the barrier to uniform reversal across the cation planes, in meV per formula unit", "methods_and_checks": ["DFT, from structures that the learned potential PET-MAD proposed. Each semilocal functional has its own relaxations, and any other method is a single point on those of r²SCAN+rVV10. A barrier is its top over the starting state, so it leaves out the larger climb from any lower structure on the way. Barriers have no measured values. The nearest checks against measurements follow, for r²SCAN+rVV10. The steepest slope of a uniform reversal's energy against its polarisation, on the route where it's least, against the coercive fields along c of (111) HfO2 films with Ce, Y or Zr: 7.7 times as large on 5 values (mark 50%). This missed our marks. Films switch by nuclei and moving walls."], "members": [{"member": "n = 0 (Zr32O64)", "r²SCAN+rVV10": 129.1, "r²SCAN": 142.4, "PBEsol": 134.8, "LDA": 130.7, "HSE06": 163.8, "RPA@r²SCAN": 144.0}, {"member": "n = 1 (Zr29La2WO64)", "r²SCAN+rVV10": 122.6, "r²SCAN": 137.6, "PBEsol": 126.1, "LDA": 123.4, "HSE06": 154.8}, {"member": "n = 2 (Zr26La4W2O64)", "r²SCAN+rVV10": 141.7, "r²SCAN": 153.7, "PBEsol": 140.2, "LDA": 138.8, "HSE06": 170.9}], "agreement": {"margin": 2.0, "all methods": {"on_each_member's_sign": {"agree": 3, "disagree": 0}, "on_each_pair's_order": {"agree": 3, "disagree": 0}}, "r²SCAN against r²SCAN+rVV10": {"on_each_member's_sign": {"agree": 3, "disagree": 0}, "on_each_pair's_order": {"agree": 3, "disagree": 0}, "mean_difference": 13.4, "mean_absolute_difference_as_percent_of_the_mean_size": 10.2, "mean_absolute_difference_in_changes_between_members_as_percent_of_their_mean_size": 15.7}, "PBEsol against r²SCAN+rVV10": {"on_each_member's_sign": {"agree": 3, "disagree": 0}, "on_each_pair's_order": {"agree": 3, "disagree": 0}, "mean_difference": 2.57, "mean_absolute_difference_as_percent_of_the_mean_size": 2.7, "mean_absolute_difference_in_changes_between_members_as_percent_of_their_mean_size": 37.7}, "LDA against r²SCAN+rVV10": {"on_each_member's_sign": {"agree": 3, "disagree": 0}, "on_each_pair's_order": {"agree": 3, "disagree": 0}, "mean_difference": -0.167, "mean_absolute_difference_as_percent_of_the_mean_size": 1.3, "mean_absolute_difference_in_changes_between_members_as_percent_of_their_mean_size": 23.6}, "HSE06 against r²SCAN+rVV10": {"on_each_member's_sign": {"agree": 3, "disagree": 0}, "on_each_pair's_order": {"agree": 3, "disagree": 0}, "mean_difference": 32.0, "mean_absolute_difference_as_percent_of_the_mean_size": 24.4, "mean_absolute_difference_in_changes_between_members_as_percent_of_their_mean_size": 28.8}}}, {"quantity": "the barrier on the lowest free path found, in meV per formula unit", "methods_and_checks": ["DFT, from structures that the learned potential PET-MAD proposed. Each semilocal functional has its own relaxations, and any other method is a single point on those of r²SCAN+rVV10. A barrier is its top over the starting state, so it leaves out the larger climb from any lower structure on the way. On a free path the rows of atoms needn't reverse in step, so its barrier depends on the cell's size. The main method is r²SCAN+rVV10. The other methods have only the saddle that is highest in the main one. Barriers have no measured values. The nearest checks against measurements follow, for r²SCAN+rVV10. The steepest slope of a uniform reversal's energy against its polarisation, on the route where it's least, against the coercive fields along c of (111) HfO2 films with Ce, Y or Zr: 7.7 times as large on 5 values (mark 50%). This missed our marks. Films switch by nuclei and moving walls."], "members": [{"member": "n = 0 (Zr32O64)", "note": "Its rows are in step at its top.", "r²SCAN+rVV10": 42.2, "r²SCAN": 40.8, "PBEsol": 41.6, "LDA": 38.3, "HSE06": 40.9}, {"member": "n = 1 (Zr29La2WO64)", "note": "Its own record lists a doubt. On the free path HSE06 has only a point at the r²SCAN+rVV10 top, and is much lower there. Its own top may lie elsewhere on that path and be higher.", "r²SCAN+rVV10": 14.1, "r²SCAN": 11.4, "PBEsol": 14.6, "LDA": 15.6, "HSE06": 8.7}, {"member": "n = 2 (Zr26La4W2O64)", "note": "Its rows are in step at its top. Not every route had a reversed state to search towards. Its own record lists a doubt. In PET-MAD the free path passes through a structure 16 meV per formula unit below both polar states. The barrier that is given counts from the start, and the climb out of that structure is larger. The structure found as the free path's top lies no higher than an end of its path in HSE06 (-1.2 meV per formula unit), so it's no top there, and isn't given as a barrier.", "r²SCAN+rVV10": 4.0, "r²SCAN": 0.7, "PBEsol": 4.7, "LDA": 5.4}], "agreement": {"margin": 2.0, "all methods": {"on_each_member's_sign": {"agree": 2, "disagree": 0, "too_close_to_tell": 1}, "on_each_pair's_order": {"agree": 3, "disagree": 0}}, "r²SCAN against r²SCAN+rVV10": {"on_each_member's_sign": {"agree": 2, "disagree": 0, "too_close_to_tell": 1}, "on_each_pair's_order": {"agree": 3, "disagree": 0}, "mean_difference": -2.47, "mean_absolute_difference_as_percent_of_the_mean_size": 12.3, "mean_absolute_difference_in_changes_between_members_as_percent_of_their_mean_size": 5.0}, "PBEsol against r²SCAN+rVV10": {"on_each_member's_sign": {"agree": 3, "disagree": 0}, "on_each_pair's_order": {"agree": 3, "disagree": 0}, "mean_difference": 0.2, "mean_absolute_difference_as_percent_of_the_mean_size": 3.0, "mean_absolute_difference_in_changes_between_members_as_percent_of_their_mean_size": 3.4}, "LDA against r²SCAN+rVV10": {"on_each_member's_sign": {"agree": 3, "disagree": 0}, "on_each_pair's_order": {"agree": 3, "disagree": 0}, "mean_difference": -0.333, "mean_absolute_difference_as_percent_of_the_mean_size": 11.3, "mean_absolute_difference_in_changes_between_members_as_percent_of_their_mean_size": 14.1}, "HSE06 against r²SCAN+rVV10": {"on_each_member's_sign": {"agree": 2, "disagree": 0}, "on_each_pair's_order": {"agree": 1, "disagree": 0}, "mean_difference": -3.35, "mean_absolute_difference_as_percent_of_the_mean_size": 11.9, "mean_absolute_difference_in_changes_between_members_as_percent_of_their_mean_size": 14.6}}}, {"quantity": "the polarisation that reverses by the tetragonal structure, in μC/cm²", "methods_and_checks": ["DFT, from structures that the learned potential PET-MAD proposed. Each semilocal functional has its own relaxations, and any other method is a single point on those of r²SCAN+rVV10. The nearest checks against measurements follow, for r²SCAN+rVV10. The polarisation by the tetragonal route, against spontaneous ones inferred from Y-doped HfO2 films: 12% off on 3 values (mark 20%). This met our marks. That polarisation, against √3 times the remanent one of (111) HfO2 films with Ce, Y or Zr: 2.1 times as large on 5 values (mark 20%); the changes are 46% off; 2 of 2 go the right way. This missed our marks. A remanent value counts only the part of a film that is polar and switches."], "members": [{"member": "n = 0 (Zr32O64)", "r²SCAN+rVV10": 53.7, "r²SCAN": 51.7, "PBEsol": 54.5, "LDA": 56.4}, {"member": "n = 1 (Zr29La2WO64)", "r²SCAN+rVV10": 50.7, "r²SCAN": 44.7, "PBEsol": 51.3, "LDA": 53.5}, {"member": "n = 2 (Zr26La4W2O64)", "note": "Its own record lists a doubt. In r²SCAN, the reversed state of the route by the tetragonal structure relaxed to a structure nearer to the Pbcn phase.", "r²SCAN+rVV10": 39.5, "PBEsol": 40.1, "LDA": 47.3}], "agreement": {"margin": 0.3, "all methods": {"on_each_member's_sign": {"agree": 3, "disagree": 0}, "on_each_pair's_order": {"agree": 3, "disagree": 0}}, "PBEsol against r²SCAN+rVV10": {"on_each_member's_sign": {"agree": 3, "disagree": 0}, "on_each_pair's_order": {"agree": 3, "disagree": 0}, "mean_difference": 0.667, "mean_absolute_difference_as_percent_of_the_mean_size": 1.4, "mean_absolute_difference_in_changes_between_members_as_percent_of_their_mean_size": 1.4}, "LDA against r²SCAN+rVV10": {"on_each_member's_sign": {"agree": 3, "disagree": 0}, "on_each_pair's_order": {"agree": 3, "disagree": 0}, "mean_difference": 4.43, "mean_absolute_difference_as_percent_of_the_mean_size": 9.2, "mean_absolute_difference_in_changes_between_members_as_percent_of_their_mean_size": 35.9}, "r²SCAN against r²SCAN+rVV10": {"on_each_member's_sign": {"agree": 2, "disagree": 0}, "on_each_pair's_order": {"agree": 1, "disagree": 0}, "mean_difference": -4.0, "mean_absolute_difference_as_percent_of_the_mean_size": 7.7, "mean_absolute_difference_in_changes_between_members_as_percent_of_their_mean_size": 133.3}}}, {"quantity": "the polarisation that reverses across the cation planes, in μC/cm²", "methods_and_checks": ["DFT, from structures that the learned potential PET-MAD proposed. Each semilocal functional has its own relaxations, and any other method is a single point on those of r²SCAN+rVV10. The nearest checks against measurements follow, for r²SCAN+rVV10. The polarisation by the tetragonal route, against spontaneous ones inferred from Y-doped HfO2 films: 12% off on 3 values (mark 20%). This met our marks. That polarisation, against √3 times the remanent one of (111) HfO2 films with Ce, Y or Zr: 2.1 times as large on 5 values (mark 20%); the changes are 46% off; 2 of 2 go the right way. This missed our marks. A remanent value counts only the part of a film that is polar and switches."], "members": [{"member": "n = 0 (Zr32O64)", "r²SCAN+rVV10": 66.5, "r²SCAN": 67.8, "PBEsol": 66.2, "LDA": 66.1}, {"member": "n = 1 (Zr29La2WO64)", "r²SCAN+rVV10": 67.1, "r²SCAN": 70.3, "PBEsol": 67.2, "LDA": 66.9}, {"member": "n = 2 (Zr26La4W2O64)", "r²SCAN+rVV10": 73.8, "r²SCAN": 75.7, "PBEsol": 73.9, "LDA": 74.3}], "agreement": {"margin": 0.3, "all methods": {"on_each_member's_sign": {"agree": 3, "disagree": 0}, "on_each_pair's_order": {"agree": 3, "disagree": 0}}, "r²SCAN against r²SCAN+rVV10": {"on_each_member's_sign": {"agree": 3, "disagree": 0}, "on_each_pair's_order": {"agree": 3, "disagree": 0}, "mean_difference": 2.13, "mean_absolute_difference_as_percent_of_the_mean_size": 3.1, "mean_absolute_difference_in_changes_between_members_as_percent_of_their_mean_size": 26.0}, "PBEsol against r²SCAN+rVV10": {"on_each_member's_sign": {"agree": 3, "disagree": 0}, "on_each_pair's_order": {"agree": 3, "disagree": 0}, "mean_difference": -0.0333, "mean_absolute_difference_as_percent_of_the_mean_size": 0.2, "mean_absolute_difference_in_changes_between_members_as_percent_of_their_mean_size": 5.5}, "LDA against r²SCAN+rVV10": {"on_each_member's_sign": {"agree": 3, "disagree": 0}, "on_each_pair's_order": {"agree": 3, "disagree": 0}, "mean_difference": -0.0333, "mean_absolute_difference_as_percent_of_the_mean_size": 0.5, "mean_absolute_difference_in_changes_between_members_as_percent_of_their_mean_size": 12.3}}}]}